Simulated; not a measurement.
{"material": "amorphous C₆₃Si₁₆H₁₄N₇ at 2.438 g/cm³", "family": "covalent amorphous films", "design": {"base": "C", "second": "N", "second_percent": 7, "third": "H", "third_percent": 14, "fourth": "Si", "fourth_percent": 16, "packing": 85}, "nominal_atomic_percent": {"C": 63.0, "H": 14.0, "N": 7.0, "Si": 16.0}, "method": "Learned potentials (NEPs) cooled 6 melts of about 112 atoms (starting temperature 3900 to 4000 K) at 8.8 to 35 K/ps, at the design's density. Of several coolings of each, the amorphous one of lowest energy was annealed by the learned potential PET-MAD. The amorphous ones were 4 from NEP89. r²SCAN+rVV10 then relaxed each glass's atoms at 0 K. Springs hindered gas molecules from forming while it was hot, and where there is Si they also hinder any O from bonding to C or H. The density is an input. So fast a quench leaves far more dangling bonds than a real film has, and the composition may really crystallise or unmix. VASP then calculated the cells in r²SCAN+rVV10 at one k-point, without spin. A learned potential proposes how the ions follow a strain or a field, and directions in which it slides are pinned. That can leave one cell's modulus a fifth too high. The moduli are Voigt's averages, an upper bound. Neighbours are counted within 0.4 Å of the sum of their covalent radii but not across four-membered rings, and their means are over the atoms other than hydrogen. The mean bond length averages each kind of bond's median, and leaves out bonds to hydrogen. The formation energy is from the elements' crystals and molecules, with no correction. The electrons' responses are plain r²SCAN's. The spectrum is of independent electrons on a finer mesh, with the empty bands raised by HSE06's shift. The index is at 633 nm, from ε∞ in a finite field, with that spectrum's dispersion.", "check_against_measurements": {"summary": "Against measurements on deposited films, at their measured densities, this method's mean error, and its root-mean-square error in a change, were: Young's modulus 15% high and 31% (9 cases, and 4 with no value); index 31% high and 76% (10 cases, and 7 with no value); dielectric constant κ 4% low and 23% (13 cases, and 1 with no value). Over amorphous materials of all sorts, they were 1% high and 2% for 50 bond lengths, and 1% high and 13% for 53 coordination numbers. The index did no better than predicting no change. No formation energy or thermal conductivity was compared.", "properties": {"Young's modulus": {"bar": "missed, with an error in a change of 31%, against a bar of 22% and 143% for predicting no change", "least_change_taken_as_resolved": "37%"}, "dielectric constant κ": {"bar": "missed, with an error in a change of 23%, against a bar of 15% and 40% for predicting no change", "least_change_taken_as_resolved": "27%"}, "mean bond length": {"bar": "missed, with an error in a change of 2.7% among films, against a bar of 2% and 22% for predicting no change", "least_change_taken_as_resolved": "4%"}, "mean coordination number": {"bar": "missed, with an error in a change of 13% (15% among films), against a bar of 10% and 69% for predicting no change", "least_change_taken_as_resolved": "17%"}}, "failed": {"refractive index": "an error in a change of 76%, against a bar of 3.5% and 18% for predicting no change"}}, "density_g_per_cm3": {"mean": 2.438, "standard_error": 0.0, "cells": 4}, "youngs_modulus_gpa": {"mean": 224.431, "standard_error": 12.892, "cells": 4}, "mean_coordination": {"mean": 3.379, "standard_error": 0.023, "cells": 4}, "mean_bond_length_angstrom": {"mean": 1.619, "standard_error": 0.002, "cells": 4}, "formation_energy_ev_per_atom": {"mean": 0.218, "standard_error": 0.01, "cells": 4}, "pressure_gpa": {"mean": 3.099, "standard_error": 1.479, "cells": 4}, "neighbours": {"C": {"C": {"number": 2.546, "median_distance_angstrom": 1.443}, "H": {"number": 0.188, "median_distance_angstrom": 1.093}, "Si": {"number": 0.546, "median_distance_angstrom": 1.878}}, "H": {"C": {"number": 0.841, "median_distance_angstrom": 1.093}, "N": {"number": 0.048, "median_distance_angstrom": 1.024}, "Si": {"number": 0.111, "median_distance_angstrom": 1.477}}, "N": {"C": {"number": 0.032, "median_distance_angstrom": 1.479}, "H": {"number": 0.097, "median_distance_angstrom": 1.024}, "Si": {"number": 2.903, "median_distance_angstrom": 1.755}}, "Si": {"C": {"number": 2.139, "median_distance_angstrom": 1.878}, "H": {"number": 0.097, "median_distance_angstrom": 1.477}, "N": {"number": 1.25, "median_distance_angstrom": 1.755}, "Si": {"number": 0.417, "median_distance_angstrom": 2.367}}}, "notes_on_the_results": {"remarks": ["2 of the 6 melts ended with crystallites or stacked layers, and are left out.", "Cell 2 gave no response to a field. The electrons didn't reach self-consistency.", "Cell 4 gave no response to a field. Its gap in r²SCAN is under 0.25 eV, which is too narrow for a finite field.", "HSE06's highest filled and lowest empty levels at Γ, which may be a defect's, lie 0.84, 0.46 eV apart in the cells. It puts the six levels on each side of the gap 0.55 eV further apart, on average, than r²SCAN does."]}, "run_times": ["melt and quenches on learned NEPs in LAMMPS, and an anneal on PET-MAD-S 1.6, 6 runs (109 to 114 atoms): 6,847 to 7,108 s each on 4 vCPUs (AMD EPYC).", "r²SCAN+rVV10 relaxation in VASP, 4 runs (109 to 113 atoms): 356 to 816 s each on 16 vCPUs (AMD EPYC).", "a step, with no result, 2 runs: 33 to 3,950 s each on 16 vCPUs (AMD EPYC, Intel Xeon).", "r²SCAN+rVV10 elastic constants in VASP, 4 runs (109 to 113 atoms): 471 to 739 s each on 16 vCPUs (AMD EPYC, Intel Xeon).", "HSE06 levels in VASP, 2 runs (109 to 113 atoms): 103 to 107 s each on 16 vCPUs (AMD EPYC, Intel Xeon).", "r²SCAN optical spectrum in VASP, 2 runs (109 to 113 atoms): 267 to 478 s each on 16 vCPUs (AMD EPYC, Intel Xeon)."]}